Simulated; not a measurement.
{"conductor": "Ir (fcc)", "grain_boundary": "asymmetric 49.1° tilt boundary about [111], (0 1 -1)/(-4 5 -1)", "series": ["Asymmetric tilt boundaries about [111] in Ir (fcc)", "The asymmetric 49.1° tilt boundary about [111], (0 1 -1)/(-4 5 -1) in cubic conductors"], "method_of_the_energies": "Plane-wave PAW DFT in our DFT code, at 0 K, without vibrations or spin–orbit coupling. The periodic cell has 207 atoms, and two boundaries about 16 Å apart, which an inversion makes alike. r²SCAN relaxed its atoms (to 0.015 eV/Å, on a coarser mesh, and without the program's test for saddles) and its third vector. The energies are single points on a mesh of 24 k-points in the whole zone, in a single layer along the normal, with a Gaussian smearing of 0.15 eV extrapolated to none, and with the search for lower electronic states on. Those in PBEsol and RPBE are on r²SCAN's structures, scaled evenly to each method's own bulk volume. The plane waves fade out smoothly around 570 eV in r²SCAN, 450 eV in PBEsol and 450 eV in RPBE. The boundary's energy is the excess over the perfect crystal, strained as each grain is, on the same k-points in the plane, so that much of their error cancels.", "method_of_the_resistance": "Landauer transmission at zero bias between two semi-infinite perfect crystals, from plane-wave PAW DFT in our DFT code, in r²SCAN, PBEsol, LAK (the meta-GGA of Lebeda, Aschebrock and Kümmel) and PBEsol+SOC (with spin–orbit coupling), all on one structure. The junction's potential comes from a slab of 308 atoms, with about 15 Å or more of each crystal, k-points that span 38 Å or more, a Gaussian smearing of 0.1 eV and no search for lower electronic states. Each crystal's potential comes from a bulk run of its own. The plane waves fade out smoothly around 570 eV in r²SCAN, 330 eV in PBEsol, 570 eV in LAK and 330 eV in PBEsol+SOC. The conductance per area, G, is averaged over the electrons' energies at 300 K, with the atoms at rest, and is summed over 58 inequivalent k-points in r²SCAN, on a fixed mesh of 14×8. With G₁ and G₂ the perfect crystals' ballistic conductances, the specific resistance is 1/G − (1/G₁ + 1/G₂)/2, a formula that takes the arriving electrons' directions to be randomised. 1 fΩ m² is 10⁻¹⁵ Ω m². The junction is one boundary of the periodic cell, cut midway to the next on each side, and not relaxed again. The program's second, refined self-consistent run was left out.", "structure_found_by": "Learned potentials only proposed the structures. 2 independent searches, and one more from their best, made 3,077 trials on the learned NEP89 and PET-MAD-XS, many with annealing, that varied the grains' slide and the boundary's number of atoms. The learned PET-MAD ranked the best. r²SCAN relaxed 5 candidates, and this is the lowest that ended soundly, as the relaxation's mesh ranked them. No larger repeat was tried, and the search kept the boundary to a layer about 10 Å thick.", "tests": "These tests began from our usual meshes, which have a single layer of k-points along the normal. We tested one randomly drawn high-angle boundary in each of nine conductors, in r²SCAN. Grains about 1.7 times as thick changed the energy by at most 3%. Outside MoSi2, they changed the resistance by 4% in Cu and by under 2% in the rest. In six, 18 Å of each crystal in place of 11, and a finer sum over k-points, each changed the resistance by under 1%. MoSi2's changed by 7% with a longer slab and by 2% with a finer sum. Searches twice as long, from other seeds, changed the energy by at most 1.9% for eight boundaries in elemental metals and eight in compounds, but two of their resistances by 5 and 9%. For one boundary each in CoAl, RhAl, IrAl, NiSi and NiSi2, 22 Å of each crystal in place of 15 changed the resistance by at most 0.4%, though a crystal's potential had strayed by up to 0.5 eV. On 15 ordered grain boundaries in 11 conductors, 25 Å of each crystal in the slab changed the resistance by at most 0.5%. As a second code, SIESTA with TBtrans repeated 21 of our smaller general boundaries and faults in PBEsol, on the same structures and by the same formula. Of those, 9 had guests, and all were drawn at random. Our DFT code's whole resistance differed from SIESTA's by a median 0.9%, and by at most 19%.", "lab_check": "This method missed its lab check. As a share of what measured polycrystals show for each boundary crossed, which is itself uncertain by up to twofold, the median resistance of three to five clean general boundaries was about 110% in Al, 30% in Cu and 30% in Ni. Against less certain measurements it was about 110% in Ag, 50% in Au and 90% in Mo. In Zn the search gave too few boundaries to compare. Earlier studies by this method missed too, as real boundaries in bulk metals resisted more than the calculated ones. These energies haven't been compared with measurements.", "geometry": {"chosen": "As one of a series of tilts about [111], with unlike planes on the two sides.", "lower grain": {"plane": "(0 1 -1)", "along_x": "[-1 -1 -1]"}, "upper grain": {"plane": "(-4 5 -1)", "along_x": "[-1 -1 -1]"}, "disorientation_deg": 49.1, "that_smallest_equivalent_rotation's_axis_from_the_boundary's_normal_deg": 90, "within_Brandon's_limit_of": "Σ19, at 2.3° from it", "largest_strain_of_either_grain_in_the_plane_percent": 0.92, "r²SCAN_lattice_constants_A": [3.845, 3.845, 3.845]}, "energy_J_m2": {"r²SCAN": 1.74, "PBEsol": 1.91, "RPBE": 1.6}, "resistance": {"r²SCAN": {"specific_resistance_fOhm_m2": 0.578, "conductance_per_fOhm_m2": 0.9308, "perfect_crystal's_ballistic_conductance_per_fOhm_m2": {"lower grain": 1.99, "upper grain": 2.04}, "percent_of_channels_reflected": {"lower grain": 53.2, "upper grain": 54.4}, "percent_that_must_reflect_for_want_of_a_channel_at_the_same_wavevector_of_this_cell": {"lower grain": 2.0, "upper grain": 5.0}, "change_in_the_resistance_on_every_other_k_point_percent": 0.1}, "PBEsol": {"specific_resistance_fOhm_m2": 0.568, "conductance_per_fOhm_m2": 0.9423, "perfect_crystal's_ballistic_conductance_per_fOhm_m2": {"lower grain": 2.0, "upper grain": 2.05}, "percent_of_channels_reflected": {"lower grain": 52.9, "upper grain": 54.0}, "percent_that_must_reflect_for_want_of_a_channel_at_the_same_wavevector_of_this_cell": {"lower grain": 2.0, "upper grain": 5.0}, "change_in_the_resistance_on_every_other_k_point_percent": -0.4}, "LAK": {"specific_resistance_fOhm_m2": 0.603, "conductance_per_fOhm_m2": 0.9023, "perfect_crystal's_ballistic_conductance_per_fOhm_m2": {"lower grain": 1.95, "upper grain": 2.01}, "percent_of_channels_reflected": {"lower grain": 53.8, "upper grain": 55.1}, "percent_that_must_reflect_for_want_of_a_channel_at_the_same_wavevector_of_this_cell": {"lower grain": 2.0, "upper grain": 5.0}, "change_in_the_resistance_on_every_other_k_point_percent": 0.0}, "PBEsol+SOC": {"specific_resistance_fOhm_m2": 0.61, "conductance_per_fOhm_m2": 0.8856, "perfect_crystal's_ballistic_conductance_per_fOhm_m2": {"lower grain": 1.9, "upper grain": 1.95}, "percent_of_channels_reflected": {"lower grain": 53.4, "upper grain": 54.6}, "percent_that_must_reflect_for_want_of_a_channel_at_the_same_wavevector_of_this_cell": {"lower grain": 2.0, "upper grain": 5.0}, "change_in_the_resistance_on_every_other_k_point_percent": 1.0}}, "its_range_across_methods_as_percent_of_their_mean": 7.1, "resistivity_that_one_such_boundary_across_a_line_every_10_nm_would_add_uOhm_cm": {"r²SCAN": 5.78, "PBEsol": 5.68, "LAK": 6.03, "PBEsol+SOC": 6.1}, "resistance_over_that_of_a_wall_that_scatters_every_electron_at_random": {"r²SCAN": 1.2, "PBEsol": 1.1, "LAK": 1.2, "PBEsol+SOC": 1.2}, "copper_by_the_same_methods": {"of": "the same boundary", "specific_resistance_fOhm_m2": {"r²SCAN": 0.196, "PBEsol": 0.196, "LAK": 0.203}, "this_one's_over_that": {"r²SCAN": 2.9, "PBEsol": 2.9, "LAK": 3.0}}, "another_form_of_this_boundary": {"about": "In r²SCAN, the next form, as the relaxation's mesh ranked them.", "energy_J_m2": 1.77, "specific_resistance_fOhm_m2": 0.617}, "the_boundary": {"about": "In r²SCAN, against the perfect crystal with as many atoms. An atom is disturbed if its dozen or so nearest neighbours lie, as a root mean square, over 0.27 Å from their places on either side.", "repeat's_area_A2": 95.0, "excess_volume_A3_per_A2": 0.34, "disturbed_atoms_per_nm2": 37.9, "thickness_of_their_layer_A": 7.1, "change_in_pairs_within_3.28_A_per_nm2": {"Ir–Ir": -28.4}, "shortest_distances_A": {"Ir–Ir": {"here": 2.49, "in_the_bulk": 2.72}}, "roomiest_hole's_distance_to_its_atoms_A": {"here": 2.2, "in_the_bulk": 1.92}}, "structure": {"repeat_in_the_plane_A": [[6.6597, 0.0, 0.0], [0.0, 14.257, 0.0]], "lower_crystal": {"fills_the_heights_below_A": -0.678, "vectors_A": [[-2.2199, 1.5841, 0.0], [-2.2199, -3.1682, 0.0], [2.2199, 0.7921, 1.3557]], "atoms_A": [["Ir", 0.0, 7.129, 0.0]]}, "atoms_between_A": [["Ir", -0.001, 2.369, -0.044], ["Ir", 4.436, 3.956, -0.038], ["Ir", 2.216, 5.542, -0.032], ["Ir", 2.221, 0.793, -0.018], ["Ir", 0.0, 7.128, 0.0], ["Ir", 4.439, 13.464, 0.018], ["Ir", 4.443, 8.715, 0.032], ["Ir", 2.224, 10.3, 0.038], ["Ir", 0.001, 11.888, 0.044], ["Ir", 2.218, 3.166, 1.31], ["Ir", -0.002, 4.745, 1.332], ["Ir", 4.44, 1.582, 1.333], ["Ir", 2.217, 7.921, 1.351], ["Ir", 4.441, 6.331, 1.355], ["Ir", 0.002, 9.508, 1.362], ["Ir", -0.001, -0.001, 1.365], ["Ir", 2.226, 12.674, 1.381], ["Ir", 4.442, 11.095, 1.404], ["Ir", 2.215, 5.548, 2.676], ["Ir", 0.002, 2.368, 2.68], ["Ir", 4.438, 3.954, 2.681], ["Ir", -0.004, 7.124, 2.694], ["Ir", 2.223, 0.781, 2.698], ["Ir", 4.441, 8.724, 2.733], ["Ir", 4.44, 13.463, 2.738], ["Ir", 2.223, 10.305, 2.744], ["Ir", 0.005, 11.882, 2.75], ["Ir", 2.222, 3.178, 4.007], ["Ir", -0.006, 4.738, 4.027], ["Ir", 4.441, 1.585, 4.031], ["Ir", 4.433, 6.349, 4.047], ["Ir", 2.224, 7.935, 4.049], ["Ir", 0.006, 9.512, 4.056], ["Ir", -0.005, -0.016, 4.085], ["Ir", 2.215, 12.668, 4.12], ["Ir", 4.435, 11.102, 4.153], ["Ir", 2.226, 5.548, 5.357], ["Ir", 4.453, 3.979, 5.369], ["Ir", 2.213, 0.797, 5.382], ["Ir", 6.649, 2.36, 5.382], ["Ir", 6.629, 7.114, 5.389], ["Ir", 4.415, 8.734, 5.446], ["Ir", -0.008, 11.873, 5.491], ["Ir", 4.443, 13.448, 5.495], ["Ir", 2.251, 10.319, 5.554], ["Ir", 0.009, 9.436, 6.642], ["Ir", 2.221, 3.19, 6.649], ["Ir", 2.205, 7.887, 6.715], ["Ir", 0.008, 4.763, 6.733], ["Ir", 4.457, 1.585, 6.733], ["Ir", 4.43, 6.376, 6.788], ["Ir", -0.005, 14.226, 6.837], ["Ir", 2.212, 12.689, 6.855], ["Ir", 4.507, 11.073, 6.984], ["Ir", 2.231, 0.868, 8.032], ["Ir", 0.036, 7.076, 8.056], ["Ir", 4.46, 3.999, 8.06], ["Ir", 2.213, 5.52, 8.077], ["Ir", -0.008, 2.417, 8.083], ["Ir", 4.42, 13.553, 8.199], ["Ir", 1.334, 10.715, 8.36], ["Ir", 5.398, 9.143, 8.79], ["Ir", 3.342, 7.598, 9.017], ["Ir", 1.07, 13.14, 9.241], ["Ir", 2.348, 3.244, 9.249], ["Ir", 4.398, 1.719, 9.332], ["Ir", 6.469, 4.862, 9.376], ["Ir", 5.506, 11.599, 9.51], ["Ir", 3.286, 10.077, 9.869], ["Ir", 1.087, 8.532, 10.122], ["Ir", 1.054, 1.343, 10.327], ["Ir", 5.526, 7.023, 10.454], ["Ir", 5.573, 14.062, 10.545], ["Ir", 3.27, 5.41, 10.612], ["Ir", 3.317, 12.64, 10.678], ["Ir", 1.069, 11.091, 11.0], ["Ir", 1.091, 3.902, 11.293], ["Ir", 5.527, 9.576, 11.379], ["Ir", 5.56, 2.399, 11.483], ["Ir", 3.293, 8.009, 11.621], ["Ir", 3.318, 0.883, 11.677], ["Ir", 1.095, 6.469, 11.934], ["Ir", 1.123, 13.578, 11.97], ["Ir", 5.501, 4.95, 12.165], ["Ir", 5.524, 12.079, 12.289], ["Ir", 3.292, 10.571, 12.533], ["Ir", 3.348, 3.435, 12.548], ["Ir", 1.093, 9.026, 12.84], ["Ir", 1.133, 1.88, 12.93], ["Ir", 5.535, 7.503, 13.114], ["Ir", 5.545, 0.367, 13.204], ["Ir", 3.316, 5.987, 13.378], ["Ir", 3.322, 13.102, 13.44], ["Ir", 1.1, 11.565, 13.755], ["Ir", 1.103, 4.457, 13.809], ["Ir", 5.534, 10.044, 14.038], ["Ir", 5.544, 2.923, 14.096], ["Ir", 3.306, 8.535, 14.315], ["Ir", 3.33, 1.387, 14.379], ["Ir", 1.083, 6.995, 14.621], ["Ir", 1.11, 14.103, 14.667], ["Ir", 5.527, 5.468, 14.91], ["Ir", 5.549, 12.588, 14.934], ["Ir", 3.313, 11.072, 15.206], ["Ir", 3.321, 3.938, 15.215], ["Ir", 1.086, 9.542, 15.523], ["Ir", 1.11, 2.398, 15.595], ["Ir", 5.518, 8.01, 15.797], ["Ir", 5.553, 0.873, 15.862]], "upper_crystal": {"fills_the_heights_above_A": 15.978, "vectors_A": [[-6.6597, 0.0, 0.0], [0.0, -7.1285, 0.0], [-2.2203, -1.5275, 0.2975]], "atoms_A": [["Ir", -1.124, 0.878, 15.829]]}}, "notes_on_the_results": {"doubts": ["In r²SCAN another form, within 0.03 J/m² of this one, resists 7% more."]}, "run_times": ["r²SCAN relaxation of the bulk, in our DFT code (1 atoms): 6 s on 16 vCPUs (AMD EPYC).", "r²SCAN relaxation of the two strained crystals, in our DFT code (1 atoms): 19 s on one H100.", "search for the boundary's low forms, on the learned potentials NEP89, PET-MAD-XS and PET-MAD, 3 runs: 1,857 to 1,924 s each on 32 vCPUs (AMD EPYC).", "r²SCAN relaxation of a form of the boundary, in our DFT code, 5 runs (202 to 207 atoms): 15 to 21 s each on one H100.", "r²SCAN single points of the grains' perfect crystals, in our DFT code, 2 runs (1 atoms): 10 to 15 s each on one H100.", "r²SCAN single point of the bicrystal, in our DFT code, 2 runs (202 to 207 atoms): 129 to 137 s each on one H100.", "PBEsol relaxation of the bulk, in our DFT code (1 atoms): 6 s on 16 vCPUs (AMD EPYC).", "PBEsol single point of the bicrystal, in our DFT code (207 atoms): 1,404 s on 32 vCPUs (AMD EPYC).", "PBEsol single points of the grains' perfect crystals, in our DFT code (1 atoms): 34 s on 16 vCPUs (Intel Xeon).", "RPBE relaxation of the bulk, in our DFT code (1 atoms): 9 s on 16 vCPUs (AMD EPYC).", "RPBE single point of the bicrystal, in our DFT code (207 atoms): 1,504 s on 32 vCPUs (AMD EPYC).", "RPBE single points of the grains' perfect crystals, in our DFT code (1 atoms): 34 s on 16 vCPUs (Intel Xeon 6975P-C).", "r²SCAN transmission in our DFT code, 2 runs (300 to 308 atoms): 299 to 308 s each on one H100.", "PBEsol transmission in our DFT code (308 atoms): 210 s on one H100.", "LAK transmission in our DFT code (308 atoms): 312 s on one H100.", "PBEsol+SOC transmission in our DFT code (308 atoms): 2,247 s on one H100."]}